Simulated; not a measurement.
{"formula": "CsMgCl3", "space_group": "P6_3/mmc", "property": "band gap under pressure", "method": {"name": "r²SCAN+rVV10, from cells of slightly less and more volume with the shape and atoms relaxed, at 0 K", "program": "dft", "known_error": "In our tests of r²SCAN on nine mostly stiff crystals without moments, the gap's dE/d ln V was on average 1.0 eV from the measured one and its dE/dP 7 meV per GPa, though a soft crystal's error per GPa can be many times that."}, "notes": ["The remaining notes are on the crystal's structure and ground state.", "The gap of a halide in r²SCAN+rVV10 is typically 25 to 35% too narrow, by our tests."], "structure": {"cell": {"a": 7.188, "c": 6.124}, "sites": [["Cs", "2c", "1/3", "2/3", 0.25], ["Mg", "2a", 0, 0, 0], ["Cl", "6h", 0.842, 0.684, 0.25]], "relaxed_in": "r²SCAN+rVV10", "starting_structure": "a calculated one from the Materials Project"}, "values": {"gap_slope_with_pressure_meV_per_GPa": 194, "gap_slope_with_log_volume_eV": -3.89, "least_direct_gap_slope_with_log_volume_eV": -3.89, "hydrostatic_bulk_modulus_GPa": 20.0}, "ground_state": {"method": "r²SCAN+rVV10", "program": "dft", "energy_above_hull_meV_per_atom": 0, "band_gap_eV": 6.15, "magnetic_order": "none"}, "notes_on_the_results": {"notes": ["With 2% less and more volume (steps of 0.02 in ln V), and the shape and atoms relaxed, the pressure changes by +0.43 and −0.37 GPa, which is a bulk modulus of 20.0 GPa. Each 1% of volume changes a by 0.38% and c by 0.24%.", "The r²SCAN+rVV10 gap changes by +79 meV when squeezed and by −77 meV when stretched, so dE/d ln V is −3.89 eV and dE/dP is 194.5 meV per GPa.", "The gap stays direct, so the least direct gap has nearly the same slope."]}, "run_times": {"this_property": ["r²SCAN+rVV10 relaxation in a fixed cell, 5 runs (10 atoms, 162 k-points): from 7 s (1 step) to 9 s (3 steps) on 16 vCPUs (AMD EPYC), summing to 37 s.", "r²SCAN+rVV10 single point with band energies, 3 runs (10 atoms, 4×4×4 k-mesh, bands at 28 k-points): 8 to 11 s each on 4 vCPUs (AMD EPYC), summing to 28 s.", "Together these used 12 vCPU-minutes."]}}